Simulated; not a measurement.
{"formula": "RbOsO3", "space_group": "P6_3/mmc", "property": "band gap", "method": {"name": "HSE06, without phonons or spin–orbit coupling", "program": "dft", "known_error": "In our one test on a magnet of a 4d or 5d metal HSE06's gap was about 2 eV wider than the measured one, and in 44 magnetic insulators of 3d metals it missed by 0.7 eV on average."}, "notes": ["Whether the gap is direct is judged in the zone of the magnetic cell, which is twice as large as the crystal's primitive cell and folds its bands.", "Spin–orbit coupling, which is left out, may change this gap.", "The remaining notes are on the crystal's structure and ground state.", "The magnetic orders were compared without spin–orbit coupling, which is strong on Os, and can change which is lowest.", "r²SCAN can choose the wrong magnetic order, or give one to a crystal that really has none."], "values": {"band_gap_eV": 2.11, "gap_type": "indirect", "least_direct_gap_eV": 2.19, "band_gap_with_spin_orbit_eV": null}, "structure": {"cell": {"a": 6.118, "c": 5.154}, "sites": [["Rb", "2c", "1/3", "2/3", 0.25], ["Os", "2a", 0, 0, 0], ["O", "6h", 0.8596, 0.7192, 0.25]], "relaxed_in": "r²SCAN", "starting_structure": "a calculated one from the Alexandria database"}, "ground_state": {"method": "r²SCAN", "program": "dft", "energy_above_hull_meV_per_atom": 28, "band_gap_eV": 0.96, "band_gap_with_spin_orbit_eV": 0.76, "magnetic_order": "antiferromagnetic"}, "notes_on_the_results": {"notes": ["HSE06 with spin–orbit coupling isn't set up here for magnets. The change that the coupling makes in r²SCAN would leave a gap of 1.91 eV, but what it does to this partly filled shell there needn't hold in HSE06."]}, "run_times": {"this_property": ["HSE06 single point with band energies (20 atoms, 24 k-points, bands at 3 k-points, spin-polarised): 41 s on 16 vCPUs (Intel Xeon)."]}}